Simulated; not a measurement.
{"formula": "Cu2NiF9", "space_group": "C2", "property": "orbital make-up of the electronic states", "method": {"name": "r²SCAN+U (U = 2.4 eV on Ni), with Löwdin's projections of the states", "program": "our DFT code", "known_error": "In our tests on eleven compounds of Cr to Ni, VASP's U, which acts on other orbitals than our DFT code's, gave the d states 1 to 9 points more of the valence edge, in one made the lowest empty state another band's, and moved the d states' centre up by up to 0.4 eV and the anion's p down by up to 0.6 in the five where those were compared, while another choice of orbitals often changes a share by 10 to 60% of itself."}, "notes": ["Our DFT code projects the states on free atoms' orbitals, made orthogonal by Löwdin's method, and our own script averages over energy, so counts and shares are approximate.", "A shell's centre is the mean energy of the middle 80% of its filled states, over all its element's atoms, and its marks are the means around their 10% and 90% points. Its count includes its share of the bonds, so a formally empty shell has one too.", "What a shell has below the lowest energy that is counted, as in the 2s bands of N, O and F, is left out, so its count can be short.", "Energies are from the valence-band top, and states are counted down to −12 eV. A shell may have gaps between its marks, so its centre is a mean and needn't be a level. Weight in a distant band can pull a mark far out, and the centre too.", "The U lowers the filled states of the shell that it acts on and raises the empty ones, so these figures depend on its size.", "The shares of the highest filled and the lowest empty state are means over any states that are degenerate with them. Those within 0.3 eV can differ, since a flatter band nearby can outweigh that state.", "The rest of the states lies in shells that aren't named, such as most elements' outer s, or in no orbital, as between the atoms. Most metals' empty p shells aren't projected on, so their neighbours' counts and shares take in part of that weight.", "The remaining notes are on the crystal's structure and ground state.", "The crystal's structure is within 0.1 Å of space group P321.", "r²SCAN+U can choose the wrong magnetic order, or give one to a crystal that really has none.", "With a U, an order of the d orbitals can distort a crystal far more than it really does."], "caution": "The crystal's structure or ground state is in some doubt; see the notes after the results.", "values": {"filled_shells": {"Cu 3d": {"electrons_per_atom": 8.6, "centre_eV": -3.04, "lower_mark_eV": -5.4, "upper_mark_eV": -0.6}, "Ni 3d": {"electrons_per_atom": 7.6, "centre_eV": -4.22, "lower_mark_eV": -6.6, "upper_mark_eV": -0.9}, "F 2p": {"electrons_per_atom": 5.6, "centre_eV": -1.78, "lower_mark_eV": -4.9, "upper_mark_eV": -0.3}}, "shares_within_0.3_eV_of_the_valence_band_top_percent": {"F 2p": 86, "Cu 3d": 10, "Ni 3d": 4, "the rest": 1}, "shares_within_0.3_eV_of_the_conduction_band_bottom_percent": {"Ni 3d": 49, "Cu 3d": 25, "F 2p": 24, "the rest": 3}, "shares_of_the_highest_filled_state_percent": {"F 2p": 78, "Cu 3d": 16, "Ni 3d": 5, "the rest": 1}, "shares_of_the_lowest_empty_state_percent": {"Cu 3d": 66, "F 2p": 24, "Ni 3d": 2, "the rest": 8}}, "structure": {"cell": {"a": 9.141, "b": 5.261, "c": 6.495, "beta": 90.28}, "sites": [["Cu", "4c", 0.1671, 0, 0.665], ["Ni", "2a", 0, 0.4992, 0], ["F", "2b", 0, 0.9777, 0.5], ["F", "4c", 0.0801, 0.2425, 0.8347], ["F", "4c", 0.0934, 0.7423, 0.8323], ["F", "4c", 0.1633, 0.5143, 0.1708], ["F", "4c", 0.2379, 0.2637, 0.5012]], "relaxed_in": "r²SCAN+U (U = 2.4 eV on Ni)", "starting_structure": "a calculated one, made by putting other elements into a structure from the Materials Project or the Crystallography Open Database and relaxing it with the learned potential PET-OMat"}, "ground_state": {"method": "r²SCAN+U", "program": "our DFT code", "energy_above_hull_meV_per_atom": 58, "magnetic_order": "antiferromagnetic"}, "notes_on_the_results": {"notes": ["The remaining notes are on the crystal's structure and ground state.", "The crystal's relaxation began in space group P321 with 12 atoms in the primitive cell, and didn't keep that symmetry.", "The electrons with a U may settle in several states, and this is the lowest that a search found in this cell.", "The crystal has moments on Cu, which has no U, and in our tests on such compounds the gap in r²SCAN+U was typically a third of HSE06's."]}, "run_times": {"this_property": ["Our DFT code, r²SCAN+U single point with density of states (24 atoms, 108 k-points, 720-point k-mesh for the density of states, spin-polarised): 2.1 min on 16 vCPUs (AMD EPYC)."]}}